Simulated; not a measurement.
{"formula": "ScTiGa", "space_group": "P4/nmm", "property": "plasma frequency and Fermi velocity", "method": {"name": "r²SCAN", "program": "The DFT code and BoltzTraP2 26.3.1", "known_error": "In our tests on 28 metals, its plasma frequencies missed the measured ones by 13% in the median and were mostly too high, most of all in the magnets Fe and FeSn, at 1.7 and 2.6 times the measured."}, "notes": ["BoltzTraP2 interpolated the bands from 175 irreducible k-points. The sums over the Fermi surface are at 300 K, without spin–orbit coupling. The plasma frequency is Drude's, unscreened. All electrons are taken to have one mean free path λ, which isn't calculated. Correlations that make electrons heavier are left out.", "These are the figures of the magnetic order that is given, and can change much with that order.", "The remaining notes are on the crystal's structure and ground state.", "r²SCAN can give a metal moments that are too large, or that the real one lacks, and can choose the wrong order."], "values": {"plasma_frequency_eV": 3.11, "rms_fermi_velocity_1e5_m_per_s": 3.46, "resistivity_times_mean_free_path_1e-16_ohm_m2": 18.5, "lowest_plasma_frequency_eV": 1.69, "highest_plasma_frequency_eV": 3.61, "resistivity_times_mean_free_path_along_best_axis_1e-16_ohm_m2": 14.1, "resistivity_times_mean_free_path_along_worst_axis_1e-16_ohm_m2": 50.4, "spin_polarisation_of_current_percent": 19}, "structure": {"origin_choice": 2, "cell": {"a": 3.916, "c": 7.47}, "sites": [["Sc", "2c", 0.25, 0.25, 0.3463], ["Ti", "2a", 0.75, 0.25, 0], ["Ga", "2c", 0.25, 0.25, 0.7394]], "relaxed_in": "r²SCAN", "starting_structure": "a calculated one from the Alexandria database"}, "ground_state": {"method": "r²SCAN", "program": "dft", "energy_above_hull_meV_per_atom": 10, "magnetic_order": "ferromagnetic"}, "notes_on_the_results": {"notes": ["The plasma frequency is 3.61 eV in the ab plane and 1.69 along c, with a root mean square of 3.11.", "The resistivity times λ is 14.1 × 10⁻¹⁶ Ω m² in the ab plane and 50.4 along c, with a harmonic mean of 18.5.", "The mean plasma frequency is 2.39 eV for the majority spin and 1.98 eV for the minority spin, which add in squares. In these sums the two spins have 0.30 and 0.29 states per eV and atom, with root-mean-square velocities of 3.77 and 3.13 × 10⁵ m/s. With one relaxation time, the current's spin polarisation is 19%, in favour of the majority spin."]}, "run_times": {"this_property": ["r²SCAN single point with band energies, 3 runs (6 atoms, 1,024 k-points, spin-polarised): from 13 s (bands at 75 k-points) to 18 s (bands at 320 k-points) on 16 vCPUs (AMD EPYC), summing to 44 s.", "BoltzTraP2, band interpolation and Boltzmann transport, 2 runs (6 atoms, 13 bands): 4 s (75 irreducible k-points) and 4 s (175 irreducible k-points) on 4 vCPUs (AMD EPYC).", "Together these used 12 vCPU-minutes."]}}